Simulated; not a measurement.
{"formula": "EuB6", "space_group": "Pm-3m", "property": "the gap and the moments in HISS, a hybrid with two range separations", "method": {"name": "a middle-range hybrid, starting from the crystal as relaxed in r²SCAN", "program": "dft", "run_in": "HISS", "in_general": "HISS has exact exchange only at middle range (Lucero et al., 2012). Spin–orbit coupling and zero-point motion are left out. Allowing for those, in our tests it usually beat HSE06 in main-group semiconductors above 1.5 eV (tetrahedral ones mostly within 0.3), copper and silver halides, and wide-gap ionic crystals, though there it stays too narrow. Narrower gaps were too wide, and transition-metal oxides' by up to 3 eV. The DFT code gives the levels and the moments, and our own scripts find the band edges among them.", "caveats": ["The authors of HISS fitted its three parameters partly to the band gaps of a small set of solids, and this crystal may have been among them."]}, "notes": ["The DFT code calculated the crystal as relaxed in r²SCAN, with no atom moved and in its magnetic order, in HISS, which has exact exchange only at middle range, on PBE: at most 36%, where two electrons are 0.8 Å apart, and none where they meet or are far apart."], "structure": {"cell": {"a": 4.153}, "sites": [["Eu", "1a", 0, 0, 0], ["B", "6f", 0.2016, 0.5, 0.5]], "relaxed_in": "r²SCAN", "starting_structure": "a measured one from the Crystallography Open Database"}, "values": {"band_gap_by_HISS_in_eV": 0, "excess_of_the_least_direct_gap_over_the_band_gap_by_HISS_in_eV": null}, "notes_on_the_results": {"notes": ["Band gap (HISS): none, or under 0.05 eV. The band edges aren't followed once the gap has closed, so how far the bands overlap or have crossed is unknown. It is a half-metal in HISS: the minority spin has a gap of 0.40 eV, with the Fermi level about 0.3 eV above the gap's lower edge.", "Band gap (r²SCAN): none, so it is a metal. Its electrons could fill whole bands, but these overlap the next by at least 0.78 eV. The density of states at the Fermi level, averaged over about 0.1 eV, is 0.26 per eV per atom. Its spin polarisation is 85%, in favour of the majority spin.", "Moments in HISS: Eu 6.89 (6.73 before) μB, with a net moment of 7.00 μB per formula unit. This run's coarser k-mesh can itself move a metal's moments by about 0.05 μB."]}, "run_times": {"this_calculation": ["HISS single point with band energies, 3 runs (7 atoms, 256 k-points, spin-polarised): from 64 s (bands at 3 k-points) to 90 s (bands at 9 k-points) on 16 vCPUs (AMD EPYC), summing to 3.7 min.", "PBEsol+U single point, 2 runs (7 atoms, 32 k-points, spin-polarised): 1 s each on 4 vCPUs (AMD EPYC).", "PBEsol+U search for the lowest filling of the orbitals (7 atoms, 32 k-points, spin-polarised, light settings): 2 s on 4 vCPUs (AMD EPYC).", "Together these used 59 vCPU-minutes."]}}